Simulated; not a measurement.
{"formula": "La4Bi2S9", "space_group": "Pnma", "property": "point defect", "of": {"defect": "interstitial H"}, "method": {"name": "HSE06 supercell at one k-point, with the atoms held where r²SCAN+rVV10 left them after a search in PBEsol, and corrected for its size", "program": "VASP 6.6.1, with our DFT code for the band gap and the permittivities, and pydefect 0.10.1 for the correction", "known_error": "Hydrogen's levels were 0.09 eV from measured ones on average in eight semiconductors."}, "notes": ["Charges from +1 to −1 were calculated, in a supercell of 180 atoms whose images lie 12.1 Å apart. There, at one mean-value k-point, away from Γ, VASP relaxed eleven defect structures with PBEsol, and then, with r²SCAN+rVV10, the best at each charge that the defect held. A relaxation stops, often at its first step in the second functional, once it is predicted to gain under 4 meV more in the first or 8 meV in the second, and that gain is counted. One that runs out of steps may have up to 50 meV left. The size correction (after Kumagai and Oba) uses a static permittivity of 23 to 30 by axis.", "Only its likeliest places were calculated, so a lower one may have been missed. Only the nearest neighbours are listed, so longer bonds may be left out."], "caution": "Some of these results are doubtful; see the notes after them.", "structure": {"cell": {"a": 28.467, "b": 4.025, "c": 12.907}, "sites": [["La", "4c", 0.0509, 0.25, 0.2444], ["La", "4c", 0.1866, 0.25, 0.1124], ["La", "4c", 0.3075, 0.25, 0.9319], ["La", "4c", 0.3206, 0.25, 0.2674], ["Bi", "4c", 0.0606, 0.25, 0.5742], ["Bi", "4c", 0.4344, 0.25, 0.4445], ["S", "4c", 0.1341, 0.25, 0.9013], ["S", "4c", 0.1453, 0.25, 0.322], ["S", "4c", 0.1574, 0.25, 0.598], ["S", "4c", 0.2558, 0.25, 0.7358], ["S", "4c", 0.2687, 0.25, 0.469], ["S", "4c", 0.3881, 0.25, 0.6286], ["S", "4c", 0.4396, 0.25, 0.2115], ["S", "4c", 0.4602, 0.25, 0.9049], ["S", "4c", 0.4987, 0.25, 0.6119]], "relaxed_in": "r²SCAN+rVV10", "starting_structure": "a calculated one from the Materials Project"}, "values": {"host_band_gap_eV": 1.71, "stable_charges": [1, -1], "transition_levels": [{"charges": "+1/-1", "above_valence_band_eV": 1.03, "below_conduction_band_eV": 0.68}]}, "ground_state": {"method": "r²SCAN+rVV10", "program": "our DFT code", "energy_above_hull_meV_per_atom": 13, "magnetic_order": "none"}, "notes_on_the_results": {"notes": ["VASP then ran HSE06 on three of the defect's structures and on the perfect cell, with the atoms held. Those are the states that were stable in r²SCAN or might become so, and the hybrid hasn't tested any other charge. The valence-band top is the perfect cell's highest level, moved by r²SCAN's step from its k-point to the true top, and the gap of 1.7 eV is HSE06's by our DFT code. These values leave out spin–orbit coupling, which narrows the ground state's gap by 0.03 eV.", "As the Fermi level rises through the gap, the defect's charge goes from +1 to −1. (+1/−1) lies 1.03 eV above the valence-band top and 0.68 eV below the conduction-band bottom. It takes more than one electron at once (negative U), and there the charge 0 lies 0.66 eV higher by a hydrogen-like estimate.", "Counting from the valence-band top, the study from r²SCAN+rVV10's energies, in the same gap, has (+1/−1) at 0.93 eV.", "At a charge of +1, it has 1 S at 1.34 Å. At a charge of −1, it has 3 La at 2.31 Å.", "Much of the conduction-band bottom lies on La, whose 4f levels r²SCAN+rVV10 misplaces, so the defect's levels are less sure than usual.", "The remaining notes are on the crystal's structure and ground state.", "Spin–orbit coupling narrows the gap in r²SCAN+rVV10 little, if at all. In our tests on such compounds of Pb, Bi or Po, that gap was typically 20 to 30% narrower than HSE06's, which may itself be too wide."]}, "run_times": {"this_property": ["Our DFT code, r²SCAN single point, 2 runs (60 atoms): 23 s (10 k-points) and 47 s (28 k-points) on 16 vCPUs (AMD EPYC).", "Our DFT code, r²SCAN single point with band energies, 2 runs (60 atoms, 10 k-points): 35 s (bands at 9 k-points) and 99 s (bands at 40 k-points) on 16 vCPUs (AMD EPYC).", "Our DFT code, HSE06 single point (60 atoms, 6 k-points): 12 min on 32 vCPUs (AMD EPYC).", "Our DFT code, r²SCAN single point with band energies (60 atoms, 21 k-points, bands at 4 k-points): 21 s on 16 vCPUs (AMD EPYC).", "Our DFT code, r²SCAN DFPT Γ-point phonons, permittivity and Born charges with their ground state (60 atoms, 16 k-points, further k-points of its own for the field's response): 15 min on 16 vCPUs (AMD EPYC).", "pydefect, finite-size charge corrections, 14 runs: 2 to 8 s each on 4 vCPUs, summing to 51 s.", "Its runs, timed or not, include those on the perfect crystal, and the semilocal search for the defect's structures."]}}